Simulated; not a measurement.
{"formula": "BaBeNpS4", "space_group": "P2_1/m", "property": "effective masses", "method": {"name": "r²SCAN without spin–orbit coupling or phonons, as the bare bands' conductivity masses, averaged over each edge's carriers at 300 K", "program": "The DFT code and BoltzTraP2 26.3.1", "known_error": "We have no test on magnets or on bands as narrow as its electrons', whose masses depend strongly on the functional, and whose real carriers often hop as small polarons."}, "notes": ["A carrier's mass is the harmonic mean over directions.", "The distance to the next band is the least at one k-point, among the states within 0.1 eV of the edge.", "A density-of-states mass is that of one band with both spins which would hold as many carriers.", "The moments are held in their order, which a real crystal may have lost at 300 K. Another order, even of nearly the same energy, can halve or double a heavy mass.", "Values are capped at 50 mₑ. A heavier mass is only rough, and the interpolation's noise can make it far too light.", "In reality an actinide's 5f bands are much changed by spin–orbit coupling and by correlation, which are left out, so the figures for any edge that is made of them are only a rough guide.", "Coordinates of k are in the reciprocal axes of the conventional cell.", "The remaining notes are on the crystal's structure and ground state.", "A partly filled 5f shell has several states in r²SCAN, and a calculation can end in one that is up to 0.1 eV per atom above the lowest, with another gap and another ranking of the magnetic orders.", "The ground state's moments on neptunium are the spins alone, without the orbital moments that spin–orbit coupling brings. The real moments on neptunium, and their order, may be quite different, or they may vanish.", "r²SCAN puts the filled 5f levels of neptunium too high and the empty ones too low, so the real gap may be much wider than r²SCAN's.", "r²SCAN can choose the wrong magnetic order, or give one to a crystal that really has none."], "caution": "Some of these results are doubtful; see the notes after them.", "values": {"electron_mass_mₑ": 14, "electron_masses_by_direction_mₑ": {"along b": 6.2, "at 21° from [10−1]": 26, "at 2° from [101]": "over 50"}, "electron_density_of_states_mass_mₑ": 12, "effective_density_of_conduction_states_at_300_K_per_cm3": 1.1e+21, "conduction_bottom_at": "zone-boundary point k = (0, 0.5, 0.5)", "distance_to_the_next_conduction_band_of_its_spin_eV": 0.0, "distance_to_the_conduction_bottom_of_the_other_spin_eV": 0.89, "hole_mass_mₑ": 0.73, "hole_masses_by_direction_mₑ": {"along b": 0.33, "along a": 1.3, "normal to the ab plane": 3.1}, "hole_density_of_states_mass_mₑ": 0.7, "effective_density_of_valence_states_at_300_K_per_cm3": 1.5e+19, "valence_top_at": "Γ", "distance_to_the_next_valence_band_of_its_spin_eV": 0.03, "distance_to_the_valence_top_of_the_other_spin_eV": 0.05}, "structure": {"cell": {"a": 6.213, "b": 6.404, "c": 8.466, "beta": 108.72}, "sites": [["Ba", "2e", 0.2383, 0.25, 0.4354], ["Be", "2e", 0.7189, 0.25, 0.8231], ["Np", "2e", 0.2679, 0.25, 0.9441], ["S", "2e", 0.9029, 0.25, 0.653], ["S", "2e", 0.9262, 0.25, 0.0711], ["S", "4f", 0.493, 0.5024, 0.784]], "relaxed_in": "r²SCAN", "starting_structure": "a calculated one from the Alexandria database"}, "ground_state": {"method": "r²SCAN", "program": "dft", "energy_above_hull_meV_per_atom": 74, "magnetic_order": "ferromagnetic", "kind_of_order_is_decided_in_this_method": false}, "notes_on_the_results": {"notes": ["Electrons, whose edge lies at the zone-boundary point k = (0, 0.5, 0.5): 6.21 mₑ along b, 25.9 at 21° from [10−1] and 53 at 2° from [101], with a harmonic mean of 13.7. Their density-of-states mass, that of one band with both spins which would hold as many carriers as all their valleys do, is 12.5 mₑ. Two bands of one spin meet at the edge, to within 5 meV. The other spin's edge lies about 0.89 eV higher.", "HSE06 puts the conduction bottom at Γ, so the electrons' masses may differ from these.", "The gap of these bands, 0.54 eV, is well under HSE06's, 1.35, so their edges may be other states than the real ones, or have other shapes.", "The remaining notes are on the crystal's structure and ground state.", "The magnetic order is undecided, since the states that were compared may fill their orbitals differently."]}, "run_times": {"this_property": ["r²SCAN single point with band energies, 7 runs (14 atoms, 120 k-points, spin-polarised): from 2.2 min (bands at 55 k-points) to 5.2 min (bands at 290 k-points) on 16 vCPUs, summing to 28 min.", "BoltzTraP2, band interpolation and Boltzmann transport (14 atoms, 10 bands, 820 irreducible k-points): 29 s on 4 vCPUs (Intel Xeon).", "Together these used 7.5 vCPU-hours."]}}